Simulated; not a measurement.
{"fragment": "CHC", "formula": "C2H", "face": "NiSi₂(111)", "about": "Part of a network of reactions for the thermal atomic layer deposition of NiSi2 on itself. The slab was cut from the crystal at rev-vdW-DF2's lattice (a = 5.437 Å), and is 10.9 Å thick, with its lowest 50% of atoms held and Si outermost. In rev-vdW-DF2 it had the lowest surface energy of 18 endings of 9 low-index faces that aren't polar, each in its smallest cell, at chemical potentials midway between those of the film's equilibria with its two neighbouring solids. In rev-vdW-DF2's tests of this slab with Cl, CO and an adatom, a finer k-mesh than the energies' moved an energy of adsorption by up to 0.02 eV (2.5%), a wider cell (where the site was the same) by 0.009 eV (1.1%), and more held layers by 0.01 eV (1.2%), where the percentages are of those energies' mean size.", "method": "Plane-wave PAW DFT. rev-vdW-DF2 made the structures and vibrations, from starts that learned potentials proposed, and r²SCAN+rVV10, optB88-vdW and RPBE are single points on those structures. optB88-vdW is close kin to rev-vdW-DF2, so their agreement shows little, and RPBE has no dispersion, so it binds large fragments too weakly. A star marks what is adsorbed. Each fragment is alone in its cell on a clean face, where a film that grows is crowded and rough. Energies are electronic, with no zero-point energy unless they say so. The slab is Ni36Si72, with its lowest 54 atoms held, in a cell of 1.15 nm² by 27.5 Å, with a dipole correction. Its k-mesh is 2×2 shifted for structures and 3×3 shifted for energies, which are extrapolated from a Gaussian smearing of 0.2 eV. Each energy had a search for lower electronic states. rev-vdW-DF2's also tested for a magnet, and the other methods have spin only where it found one. Free molecules and solids were relaxed in rev-vdW-DF2 too, in cells and meshes of their own, and each method has one cutoff for them and the slab. Atoms count as bonded within 1.22 times the sum of their covalent radii plus 0.1 Å, and hollows of different stacking aren't told apart. Wavenumbers are with the slab held still, so by the reduced mass the stretch of a bond to one of its atoms is too low, by up to about half where that atom is much the lighter.", "search": "The learned potential PET-MAD relaxed 40 starts, which were made by docking it at random sites. It then tried 16 changes to the lowest. Another learned potential relaxed 96 more starts. DFT relaxed 4 of the proposed structures.", "known_errors": ["Against 9 binding energies of H, O and small molecules on Ru, Rh and Ir, derived from measurements, the mean absolute error was 0.33 eV (29% of the mean size) in rev-vdW-DF2, 0.49 (43%) in r²SCAN+rVV10, 0.33 (29%) in optB88-vdW and 0.29 (25%) in RPBE. In rev-vdW-DF2, all of them were too strong. RPBE's error is mostly that of NH₃ and two alkanes, which it binds too weakly or not at all. In rev-vdW-DF2, 7 differences between them of over 0.2 eV (0.61 on average) were 25% off, and 100% had the right sign. So rev-vdW-DF2 missed our pass mark (0.2 eV and 25%, with differences under 50% off and 85% right in sign). Trends between faces are barely tested. No measured case had a halogen, a precursor or a large ligand, or was on Mo or a compound.", "A random 75 early fragments were searched again, about three times as hard and from another seed. In rev-vdW-DF2 that found a state over 0.1 eV lower (3% of a mean formation energy) in 6 of them, by at most 0.8 eV. The larger ones among them had had about 50 to 65 starts on PET-MAD, where later ones have 112."], "formation_energy_eV": {"reaction": "2 CH4(g) → CHC* + 3.5 H2(g)", "rev-vdW-DF2": 3.74, "r²SCAN+rVV10": 4.08, "optB88-vdW": 3.68, "RPBE": 4.26, "range": "0.58 eV, 15% of their mean size (0.40 eV without RPBE)", "signs": "agree"}, "in_rev-vdW-DF2": {"bonded": "C to 1 Ni and 1 Si; C to 1 Si", "bonds_to_the_slab_Å": {"C1–Si(s)": [1.84], "C1–Ni(s)": [2.02], "C2–Si(s)": [1.9]}, "own_bonds_Å": {"C1–C2": 1.34, "C2–H3": 1.09}, "bader_charge_e": -1.5, "bader_charges_e": {"C1": -0.94, "C2": -0.64, "H3": 0.08}, "work_function_eV": {"clean": 4.74, "with_it": 4.66}, "d_band_centre_of_the_bonded_atoms_when_clean_eV": -2.67, "largest_move_of_a_slab_atom_Å": 0.18, "poses_and_their_eV_above_it_on_the_structures_mesh": [["C to 1 Ni and 1 Si; C to 1 Si", 0.0], ["C to 1 Si", 0.11], ["C to 1 Ni and 2 Si; C to 1 Ni and 1 Si", 0.33], ["C to 1 Ni and 1 Si (×2)", 0.35]], "structure_Å": "C1 0.00 0.00 1.02; C2 0.21 1.17 1.63; H3 -0.16 1.52 2.60; Ni(s) 0.83 -0.10 -0.82; Si(s) -1.13 -1.19 0.18; Si(s) 0.79 2.11 0.09"}, "run_times": ["a search for a fragment's poses with the learned potential PET-MAD (111 atoms): 238 s on 16 vCPUs (AMD EPYC).", "relaxations with a learned potential, and not DFT (111 atoms): 8 s on one shared H100.", "rev-vdW-DF2 relaxation of a slab, 5 runs (108 to 111 atoms): 33 to 111 s each on 16 vCPUs (AMD EPYC, Intel Xeon).", "rev-vdW-DF2 single point on a slab, with a search for lower electronic states, 3 runs (108 to 111 atoms): 26 to 567 s each on 16 vCPUs (AMD EPYC).", "r²SCAN+rVV10 single point on a slab, with a search for lower electronic states, 2 runs (108 to 111 atoms): 128 to 261 s each on 16 vCPUs (AMD EPYC).", "optB88-vdW single point on a slab, with a search for lower electronic states, 2 runs (108 to 111 atoms): 47 to 48 s each on 16 vCPUs (AMD EPYC).", "RPBE single point on a slab, with a search for lower electronic states, 2 runs (108 to 111 atoms): 38 to 45 s each on 16 vCPUs (AMD EPYC).", "rev-vdW-DF2 force constants of an adsorbate by finite differences in the DFT code (111 atoms): 392 s on 16 vCPUs (Intel Xeon)."]}